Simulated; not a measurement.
{"formula": "Na3B3O4(OH)4", "space_group": "Cc", "property": "Seebeck coefficient against doping and temperature", "of": {"carriers": "holes"}, "method": {"name": "Boltzmann equation at a constant relaxation time, on HSE06's bands with spin–orbit coupling, as our own script fitted them to its levels and r²SCAN's", "program": "The DFT code and BoltzTraP2 26.3.1", "known_error": "In our only tests with gaps over 1 eV in r²SCAN, on three oxides and TiCoSb, whose gaps reach 2.2 eV, it fell short of all 14 measured coefficients, typically by a third."}, "notes": ["BoltzTraP2 interpolated the bands from 114 k-points that symmetry leaves distinct, and misses further points near the edges by about 1 meV.", "Each mass is that of one parabolic band with as many holes and the same conductivity or Seebeck coefficient.", "The values without an axis are for grains of all orientations side by side. In so low a symmetry the axes are the conductivity's principal ones, which are found anew at each doping and temperature.", "While one sign of carrier conducts, the coefficient depends on how the relaxation time changes with energy, and not on its length. The second set of values has scattering in proportion to the density of states, which in doped crystals missed measurements by more, nearly always falling short, and sometimes had the wrong sign.", "Doping only moves the Fermi level in the static crystal's bands, which is crude at 10²¹ per cm³. Phonon drag and polarons are left out, and whether the crystal can be so doped or so heated isn't calculated.", "The remaining notes are on the crystal's structure and ground state.", "The gap in r²SCAN is typically 20 to 30% too narrow, by our tests."], "caution": "Some of these results are doubtful; see the notes after them.", "structure": {"cell": {"a": 12.804, "b": 7.696, "c": 6.932, "beta": 98.44}, "sites": [["Na", "4a", 0, 0.0122, 0], ["Na", "4a", 0.09, 0.4079, 0.4232], ["Na", "4a", 0.3447, 0.0905, 0.5342], ["H", "4a", 0.0459, 0.2728, 0.8571], ["H", "4a", 0.1473, 0.0405, 0.3159], ["H", "4a", 0.206, 0.2256, 0.8372], ["H", "4a", 0.3812, 0.2492, 0.8915], ["B", "4a", 0.1977, 0.2181, 0.1355], ["B", "4a", 0.2868, 0.4874, 0.6909], ["B", "4a", 0.3973, 0.2387, 0.1906], ["O", "4a", 0.1187, 0.1465, 0.2502], ["O", "4a", 0.1616, 0.1682, 0.9273], ["O", "4a", 0.1956, 0.4109, 0.1528], ["O", "4a", 0.2811, 0.3139, 0.7], ["O", "4a", 0.3003, 0.1469, 0.2062], ["O", "4a", 0.3846, 0.4294, 0.2186], ["O", "4a", 0.4352, 0.2119, 1.0004], ["O", "4a", 0.4769, 0.1684, 0.3455]], "relaxed_in": "r²SCAN", "starting_structure": "a measured one from the Crystallography Open Database"}, "values": {"net_doping_per_cm3": [1e+18, 1e+19, 1e+20, 1e+21], "seebeck_coefficient_microvolt_per_K": {"300 K": [790, 591, 393, 194], "600 K": [826, 628, 429, 228], "900 K": [847, 648, 450, 249]}, "seebeck_coefficient_with_scattering_by_density_of_states_microvolt_per_K": {"300 K": [762, 563, 366, 176], "600 K": [816, 618, 420, 220], "900 K": [842, 644, 446, 246]}, "seebeck_coefficient_by_axis_microvolt_per_K": {"best conducting": {"300 K": [768, 570, 371, 200], "600 K": [839, 640, 442, 242], "900 K": [857, 659, 460, 260]}, "second": {"300 K": [791, 592, 394, 168], "600 K": [804, 605, 406, 205], "900 K": [828, 629, 431, 230]}, "third": {"300 K": [838, 640, 441, 232], "600 K": [838, 640, 441, 237], "900 K": [852, 654, 455, 254]}}, "conductivity_over_relaxation_time_1e18_per_ohm_m_s": {"300 K": [0.0019, 0.019, 0.19, 1.7], "600 K": [0.0011, 0.011, 0.11, 1.0], "900 K": [0.00073, 0.0073, 0.073, 0.69]}, "conductivity_over_relaxation_time_by_axis_1e18_per_ohm_m_s": {"best conducting": {"300 K": [0.0024, 0.024, 0.24, 2.1], "600 K": [0.0014, 0.014, 0.14, 1.3], "900 K": [0.001, 0.01, 0.1, 0.96]}, "second": {"300 K": [0.0023, 0.023, 0.23, 2.1], "600 K": [0.0011, 0.011, 0.11, 1.0], "900 K": [0.00069, 0.0069, 0.069, 0.63]}, "third": {"300 K": [0.001, 0.01, 0.1, 0.98], "600 K": [0.00071, 0.0071, 0.071, 0.67], "900 K": [0.0005, 0.005, 0.049, 0.47]}}, "fermi_level_below_the_valence_band_top_eV": {"300 K": [-0.19, -0.13, -0.07, -0.01], "600 K": [-0.43, -0.31, -0.19, -0.07], "900 K": [-0.68, -0.5, -0.32, -0.14]}, "conductivity_mass_in_electron_masses": {"300 K": [15, 15, 15, 16], "600 K": [26, 26, 26, 28], "900 K": [39, 39, 39, 41]}, "seebeck_mass_in_electron_masses": {"300 K": [9.9, 9.9, 9.8, 9.1], "600 K": [6.6, 6.6, 6.5, 6.1], "900 K": [5.1, 5.1, 5.1, 4.8]}, "highest_power_factor_over_relaxation_time_1e10_W_per_m_K2_s": {"300 K": 6.5, "600 K": 5.3, "900 K": 4.3}, "doping_at_that_power_factor_per_cm3": {"300 K": 1e+21, "600 K": 1e+21, "900 K": 1e+21}, "seebeck_coefficient_at_that_power_factor_microvolt_per_K": {"300 K": 194, "600 K": 228, "900 K": 249}, "gap_of_these_bands_eV": 6.67}, "ground_state": {"method": "r²SCAN", "program": "dft", "energy_above_hull_meV_per_atom": 1, "magnetic_order": "none"}, "notes_on_the_results": {"notes": ["The holes are so heavy that they may hop rather than move in bands, which the calculation assumes.", "The bands are r²SCAN's, corrected by a fit to HSE06's own levels at 38 k-points. Near the edges the fit misses a point that is left out of it by about 2 meV, on average.", "The bands have a gap of 6.67 eV, against a gap of 5.49 eV in r²SCAN with spin–orbit coupling.", "Within 0.3 eV of their top, the valence bands have maxima at a point near k = (0.02, 0.42, −0.02) (2 valleys), at the zone-boundary point k = (0.5, 0.5, −0.5) (one valley, 0.05 eV lower), at the zone-boundary point k = (0.5, 0.5, −0.5) (one valley, 0.12 eV lower) and at the zone-boundary point k = (1, 0, −0.5) (one valley, 0.15 eV lower). Here k is in the reciprocal axes of the conventional cell. Valleys with a barrier of under 15 meV between them count as one.", "The highest power factor is sought among the dopings of 10¹⁷ to 10²¹ per cm³ that give the coefficient the carriers' own sign, and leave the Fermi level within 0.5 eV of the gap. At 300, 600 and 900 K it is still rising at one of those limits."]}, "run_times": {"this_property": ["r²SCAN+SOC single point with band energies, 5 runs (36 atoms, 30 k-points): from 16 s (bands at 4 k-points) to 1.7 min (bands at 78 k-points) on 16 vCPUs, summing to 4.3 min.", "Gaussian-process model of a hybrid's correction to the bands, 3 runs: 1 to 2 s each on 4 vCPUs (Intel Xeon), summing to 4 s.", "HSE06+SOC single point with band energies, 4 runs (36 atoms, 18 k-points, light settings): from 2.3 min (bands at 6 k-points) to 3.8 min (bands at 9 k-points) on 32 vCPUs (Intel Xeon), summing to 12 min.", "BoltzTraP2, band interpolation and Boltzmann transport (36 atoms, 26 bands, 114 irreducible k-points): 6 s on 4 vCPUs (Intel Xeon).", "BoltzTraP2, band interpolation and search for valleys (36 atoms, 26 bands, 114 irreducible k-points): 3 s on 4 vCPUs (Intel Xeon).", "Together these used 7.8 vCPU-hours."]}}